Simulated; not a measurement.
{"formula": "YF3", "space_group": "Cmcm", "property": "electronic permittivity and Born charges", "method": {"name": "HSE06 perturbation theory, with the ions held, on the structure from r²SCAN", "program": "dft", "known_error": "In our tests of HSE06 on 19 crystals without moments, the electronic permittivity was typically 2% from the measured one, and at worst 35% too low."}, "notes": ["The indices and the reflectance, at normal incidence, hold well below the gap and above the vibrations, and the polarisability is by Clausius and Mossotti's relation. A single permittivity is a mean over directions, and the single index and the reflectance follow from the mean electronic permittivity. The principal indices are listed lowest first, and the birefringence is their spread.", "Tensors have x along a and y in the plane of a and b, and a Born tensor is that of the atom at its site's listed position, with a row for each direction of the field. An element's sites are numbered in the structure's order.", "The structure's stability wasn't tested in HSE06.", "The remaining notes are on the crystal's structure and ground state.", "The gap of a halide in r²SCAN is typically 25 to 35% too narrow, by our tests."], "values": {"electronic_permittivity": 2.48, "refractive_index": 1.57, "principal_refractive_indices": [1.536, 1.582, 1.602], "birefringence": 0.066, "reflectance_below_the_gap": 0.05, "electronic_polarisability_Å3_per_formula_unit": 3.77, "electronic_permittivity_tensor": [[2.57, 0, 0], [0, 2.36, 0], [0, 0, 2.5]], "born_charges_e": [{"site": "Y", "mean": 3.74, "tensor": [[4.0, 0, 0], [0, 3.38, 0], [0, 0, 3.84]]}, {"site": "F1", "mean": -1.25, "tensor": [[-1.29, 0, 0], [0, -1.7, 0], [0, 0, -0.75]]}, {"site": "F2", "mean": -1.25, "tensor": [[-1.36, 0, 0], [0, -0.84, -0.01], [0, 0.02, -1.55]]}]}, "measured": ["Measured on YF3 (Pnma): electronic permittivity 2.397 (along b, 295 K, polarized infrared reflectance).", "Measured on YF3 (Pnma): refractive index 1.46 (at 2500 nm)."], "structure": {"cell": {"a": 3.588, "b": 7.747, "c": 6.886}, "sites": [["Y", "4c", 0, 0.2511, 0.25], ["F", "4c", 0, 0.5506, 0.25], ["F", "8f", 0, 0.1565, 0.5663]], "relaxed_in": "r²SCAN", "starting_structure": "a calculated one from the Open Quantum Materials Database"}, "ground_state": {"method": "r²SCAN", "program": "dft", "energy_above_hull_meV_per_atom": 27, "magnetic_order": "none"}, "notes_on_the_results": {"notes": ["The remaining notes are on the crystal's structure and ground state.", "The crystal lies 27 meV per atom above another structure of this formula, a measured one (COD 4124705) in space group Pnma."]}, "run_times": {"this_property": ["HSE06 single point (8 atoms, 32 k-points): 6 s on 16 vCPUs (AMD EPYC).", "HSE06 DFPT permittivity and Born charges with their ground state (8 atoms, 32 k-points, further k-points of its own for the field's response): 14 s on 16 vCPUs (AMD EPYC).", "Together these used 5.3 vCPU-minutes."]}}